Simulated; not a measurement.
{"formula": "CsNiPaS3", "space_group": "P2_1/m", "property": "relaxed structure and formation energy", "method": {"name": "r²SCAN+rVV10", "program": "dft", "known_error": "On compounds of Pa to Cm in our tests, with or without rVV10, it missed over 50 measured formation enthalpies by 0.07 to 0.08 eV per atom and 147 volumes by 2.2% on average. Its competing phases and elements may have used any of our builds. Put on one zero, their energies agreed within 0.13 meV per atom in nine of ten, but about one magnetic run in fifty ended in another state."}, "notes": ["A learned potential took the relaxation's first steps, and DFT finished it. No distortion of lower symmetry was looked for, except any that an order of spins or orbitals brings, so the crystal may be unstable against one.", "The values with spin–orbit coupling rest on a further run, with no atom moved and the spins started along c. All the others leave it out. With Pa to Cm we haven't tested the coupling's effect on the formation energy against measurement, and it can differ much between functionals and between programs.", "The hull is built from a list of measured and predicted phases of these elements, in the same method. Most of those were relaxed by a learned potential and then loosely by DFT, which in a few left the potential's cell as it was.", "In our tests the cohesive energies of 22 transition metals missed by 0.4 eV per atom on average, and a compound carries its elements' errors in proportion.", "In our tests the cohesive energies of Th to Cm missed by up to 1 eV per atom.", "A label such as S1 counts that element's sites, in the structure's order.", "Our list of phases has no other structure of this formula, so none was compared.", "Few compounds of Pa have been made, so a missing competing phase is likelier than usual.", "Protactinium has no stable isotope, so this crystal is radioactive."], "caution": "Some of these results are doubtful; see the notes after them.", "values": {"formation_energy_eV_per_atom": -1.496, "energy_above_hull_meV_per_atom": 42, "cohesive_energy_eV_per_atom": 5.13, "band_gap_eV": 0.0, "states_at_fermi_level_per_eV_per_atom": 0.37, "unenhanced_sommerfeld_coefficient_mJ_per_K2_per_mol_of_atoms": 0.87, "density_g_per_cm3": 5.47, "volume_Å3_per_atom": 26.24, "magnetic_order": "ferrimagnetic", "kind_of_order_is_decided_in_this_method": false, "net_moment_μB_per_formula_unit": 0.05, "formation_energy_with_spin_orbit_eV_per_atom": -1.505, "band_gap_with_spin_orbit_eV": 0.0, "states_at_fermi_level_with_spin_orbit_per_eV_per_atom": 0.5, "dimensions_of_bonding": 3, "is_polar": false, "nearest_neighbours_Å": {"Ni–S": 2.26, "Pa–S": 2.55, "Cs–S": 3.41}, "neighbours": {"Cs": "7 S (2 at 3.41, 2 at 3.51 and 3 at 3.54 Å)", "Ni": "4 S (1 at 2.26, 1 at 2.28 and 2 at 2.31 Å), 2 Ni at 2.82 Å and 2 Pa at 2.98 Å [NiS₄ tetrahedron, angles 104 to 115°]", "Pa": "6 S at 2.55 to 2.79 Å and 2 Ni at 2.98 Å [PaS₆ octahedron, angles 81 to 95°]", "S1": "1 Ni at 2.26 Å, 2 Pa at 2.67 Å and 3 Cs (2 at 3.51 and 1 at 3.54 Å)", "S2": "3 Pa (2 at 2.77 and 1 at 2.79 Å) and 2 Cs at 3.54 Å", "S3": "3 Ni (1 at 2.28 and 2 at 2.31 Å), 1 Pa at 2.55 Å and 2 Cs at 3.41 Å"}, "shortest_distances_of_other_pairs_Å": {"Cs–Cs": 3.91, "Pa–Pa": 3.91, "Cs–Ni": 3.93}, "lowest_mixture_of_other_formulas": [{"formula": "CsPaS3", "space_group": "Pm-3m", "share_of_atoms": 0.833, "formation_energy_eV_per_atom": -1.846, "structure_is_from": "Alexandria"}, {"formula": "Ni", "share_of_atoms": 0.167}], "energy_above_that_mixture_meV_per_atom": 42}, "structure": {"cell": {"a": 9.302, "b": 3.91, "c": 9.462, "beta": 113.8}, "sites": [["Cs", "2e", 0.2189, 0.25, 0.2592], ["Ni", "2e", 0.0899, 0.25, 0.6067], ["Pa", "2e", 0.6937, 0.25, 0.1706], ["S", "2e", 0.1232, 0.25, 0.8571], ["S", "2e", 0.5257, 0.25, 0.8511], ["S", "2e", 0.8253, 0.25, 0.4655]], "relaxed_in": "r²SCAN+rVV10", "before_relaxation": {"source": "a calculated one from the Alexandria database", "space_group": "P2_1/m", "cell": {"a": 9.425, "b": 3.957, "c": 9.59, "beta": 114}, "sites": [["Cs", "2e", 0.2135, 0.25, 0.2558], ["Ni", "2e", 0.0887, 0.25, 0.6013], ["Pa", "2e", 0.6909, 0.25, 0.1716], ["S", "2e", 0.129, 0.25, 0.8527], ["S", "2e", 0.5257, 0.25, 0.8537], ["S", "2e", 0.8239, 0.25, 0.4648]]}}, "notes_on_the_results": {"notes": ["The states at the Fermi level are averaged over about 0.1 eV. Its bands overlap so little that this average may be what gives it most of them, so they and the Sommerfeld coefficient are only rough.", "Another order lies about as low in the rougher runs, and the net moment is small, so the kind of order isn't decided.", "Through its 4 S, Ni shares edges with 2 Ni and 2 Pa, and corners with 2 Ni (Ni–S–Ni 115°) and 1 Pa. Through its 6 S, Pa shares edges with 2 Ni and 4 Pa, and a corner with 1 Ni. That count leaves out Cs.", "The formation energy is relative to bcc Cs, ferromagnetic fcc Ni, tetragonal Pa and orthorhombic S₈.", "DFT often gives a metal weak moments that the real one lacks, so this one's may not be real.", "Any gap is under 0.05 eV, as the valence and conduction bands touch or nearly do. r²SCAN puts the filled 5f levels of protactinium too high and the empty ones too low, which can close a gap, and then makes its magnetic order unreliable.", "Spin–orbit coupling takes its largest spin moment from 0.22 to 0.15 μB."]}, "run_times": {"relaxation_and_ground_state": ["The learned potential PET-OMat, first guess at the structure, which DFT may not use (12 atoms): 7 s on 4 vCPUs (AMD EPYC).", "r²SCAN+rVV10 single point (12 atoms, 32 k-points, spin-polarised): 32 s on 4 vCPUs (Intel Xeon).", "r²SCAN+rVV10 single point, 35 runs: from 7 s (12 atoms, 144 k-points, light settings) to 78 s (24 atoms, 100 k-points, spin-polarised, light settings) on 16 vCPUs, summing to 18 min.", "r²SCAN+rVV10 relaxation, 2 runs (12 atoms): 16 s (320 k-points, 4 steps) and 49 s (120 k-points, spin-polarised, 6 steps) on 16 vCPUs.", "r²SCAN+rVV10 single point with band energies, 2 runs (12 atoms, 320 k-points, spin-polarised): 39 s (bands at 234 k-points) and 72 s (bands at 52 k-points) on 16 vCPUs.", "r²SCAN+rVV10 single point with density of states (12 atoms, 72 k-points, 576-point k-mesh for the density of states, spin-polarised): 26 s on 16 vCPUs (AMD EPYC).", "r²SCAN+rVV10+SOC single point with density of states (12 atoms, 72 k-points, 576-point k-mesh for the density of states): 47 s on 16 vCPUs (AMD EPYC).", "Together these used 5.8 vCPU-hours."]}}